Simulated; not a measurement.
{"formula": "Y2CoSn6", "space_group": "Cmmm", "property": "plasma frequency and Fermi velocity", "method": {"name": "r²SCAN", "program": "The DFT code and BoltzTraP2 26.3.1", "known_error": "In our tests on 28 metals, its plasma frequencies missed the measured ones by 13% in the median and were mostly too high, most of all in the magnets Fe and FeSn, at 1.7 and 2.6 times the measured."}, "notes": ["BoltzTraP2 interpolated the bands from 1145 irreducible k-points. The sums over the Fermi surface are at 300 K, without spin–orbit coupling. The plasma frequency is Drude's, unscreened. All electrons are taken to have one mean free path λ, which isn't calculated. Correlations that make electrons heavier are left out.", "The remaining notes are on the crystal's structure and ground state.", "r²SCAN puts the magnetic metals Cr, Fe and Co too low in energy beside many of their compounds, so one that has been made can seem unstable, most of all where that element is among its competing phases. r²SCAN puts grey tin, the reference for Sn, about 0.1 eV per atom too far below white tin, the metal (against the real difference in Mehl et al., arXiv:2010.07168). So a metal's formation energy can be about 0.1 eV too high for each Sn atom, as our fit to measured intermetallics also finds, with a wide scatter. That changes its energy above the hull only where elemental Sn is a competing phase."], "values": {"plasma_frequency_eV": 4.02, "rms_fermi_velocity_1e5_m_per_s": 6.17, "resistivity_times_mean_free_path_1e-16_ohm_m2": 19.4, "lowest_plasma_frequency_eV": 2.68, "highest_plasma_frequency_eV": 4.98, "resistivity_times_mean_free_path_along_best_axis_1e-16_ohm_m2": 13.0, "resistivity_times_mean_free_path_along_worst_axis_1e-16_ohm_m2": 40.6}, "structure": {"cell": {"a": 4.303, "b": 22.967, "c": 4.398}, "sites": [["Y", "4i", 0, 0.1755, 0], ["Co", "2c", 0.5, 0, 0.5], ["Sn", "4i", 0, 0.434, 0], ["Sn", "4j", 0, 0.067, 0.5], ["Sn", "4j", 0, 0.2933, 0.5]], "relaxed_in": "r²SCAN", "starting_structure": "a calculated one from the Open Quantum Materials Database"}, "ground_state": {"method": "r²SCAN", "program": "dft", "energy_above_hull_meV_per_atom": 15, "magnetic_order": "none"}, "notes_on_the_results": {"notes": ["The plasma frequency is 4.98 eV along a, 4.05 along c and 2.68 along b, with a root mean square of 4.02. On their own k-mesh, these sums have 0.39 states per eV and atom at the Fermi level.", "The resistivity times λ is 13.0 × 10⁻¹⁶ Ω m² along a, 19.0 along c and 40.6 along b, with a harmonic mean of 19.4."]}, "run_times": {"this_property": ["r²SCAN single point with band energies, 7 runs (9 atoms, 243 k-points): from 10 s (bands at 176 k-points) to 29 s (bands at 1,145 k-points) on 16 vCPUs (AMD EPYC), summing to 1.9 min.", "BoltzTraP2, band interpolation and Boltzmann transport, 4 runs (9 atoms): from 4 s (5 bands, 85 irreducible k-points) to 9 s (6 bands, 1,145 irreducible k-points) on 4 vCPUs (AMD EPYC), summing to 22 s.", "Together these used 32 vCPU-minutes."]}}